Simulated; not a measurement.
{"formula": "CsBa2Cr2F11", "space_group": "I4/mmm", "property": "surface energy and band edges", "of": {"face": "(1 0 3)", "termination": "half a plane of F, with 2 F at 0.70 Å beneath it as cut"}, "method": {"name": "r²SCAN+U (U = 1 eV on Cr) on a slab, with HSE06 for the band edges that are marked so", "program": "dft", "known_error": "Magnets with a gap are untested, and on ten faces of other crystals ionisation energies were on average 0.8 eV too low in r²SCAN and 0.4 eV off in HSE06, and up to 1.7 and 1.1 too low. No slab in those tests had a U."}, "notes": ["The slab was started in the crystal's magnetic order, and no other was tried at the face.", "The band edges are the crystal's own, and leave out the face's states in the gap.", "The moments are sizes, for each element's outermost atoms, however deep those lie. Each is within a sphere whose radius is about 0.4 of its atom's shortest bond, so a change in that bond at the face changes the value by that alone.", "The cut leaves half of one plane on each side, and a face that ends in a whole plane can have very different values.", "The cut breaks 8.4 Ba–F (2.77 to 3.01 Å), 5.6 Cs–F (3.12 Å) and 1.4 Cr–F (1.92 Å) bonds per nm², for the two new faces together.", "With a U, the d or f electrons at a face may have several states, and no other was sought.", "The slab is bare and stoichiometric. A learned potential (PET-OMat) chose its cut and starting positions, from which r²SCAN+U relaxed it, with its middle held. A reconstruction may have been missed.", "The remaining notes are on the crystal's structure and ground state.", "In our tests on five chlorides and bromides, the gap in r²SCAN with a U was up to 1.5 eV too narrow. We have tested no fluoride, whose gap may be several eV too narrow.", "r²SCAN+U can choose the wrong magnetic order, or give one to a crystal that really has none."], "caution": "Some of these results are doubtful; see the notes after them.", "values": {"surface_energy_J_per_m2": 0.42, "ionisation_energy_eV": 6.48, "electron_affinity_eV": 2.37, "ionisation_energy_hse06_eV": 7.65, "electron_affinity_hse06_eV": 1.76, "gap_at_face_eV": 1.68, "filled_surface_states_above_valence_top_eV": 1.0, "empty_surface_states_below_conduction_bottom_eV": 1.43, "tensile_surface_stress_averaged_over_directions_N_per_m": 0.2, "outer_atoms_move_out_from_slab_middle_A": {"F": -0.19}, "moment_within_spheres_of_topmost_atoms_μB": {"Cr": 2.31}, "their_moment_within_spheres_in_the_crystal_μB": {"Cr": 2.39}}, "structure": {"cell": {"a": 6.022, "c": 15.205}, "sites": [["Cs", "2a", 0, 0, 0], ["Ba", "4d", 0, 0.5, 0.25], ["Cr", "4e", 0, 0, 0.3736], ["F", "2b", 0, 0, 0.5], ["F", "4e", 0, 0, 0.2486], ["F", "16m", 0.2238, 0.2238, 0.3654]], "relaxed_in": "r²SCAN+U (U = 1 eV on Cr)", "starting_structure": "a measured one from the Crystallography Open Database", "slab": {"atoms": 160, "thickness_A": 19.4, "surface_cell": {"a": 12.04, "b": 12.18, "gamma": 104.3}}}, "ground_state": {"method": "r²SCAN+U", "program": "dft", "energy_above_hull_meV_per_atom": 0, "magnetic_order": "antiferromagnetic"}, "notes_on_the_results": {"notes": ["Another cut of this face, which the learned potential puts about as low or lower, wasn't calculated to the end or failed a check."]}, "run_times": {"this_property": ["The learned potential PET-OMat, first guess at the structure, which DFT may not use (16 atoms): 13 s on 4 vCPUs (AMD EPYC).", "The learned potential PET-OMat, screening and relaxations of candidate slabs, 3 runs (at most 96 atoms): from 1.9 min (1 face) to 8.9 min (12 faces) on 16 vCPUs (AMD EPYC), summing to 15 min.", "r²SCAN+U relaxation in a fixed cell, 3 runs (spin-polarised, cell with vacuum): from 27 s (32 atoms, 9 k-points, 5 steps) to 4.0 min (96 atoms, 4 k-points, 7 steps) on 16 vCPUs (AMD EPYC), summing to 5.5 min.", "r²SCAN+U single point, 4 runs (spin-polarised): from 17 s (32 atoms, 16 k-points, cell with vacuum) to 4.8 min (16 atoms, 765 k-points) on 16 vCPUs (AMD EPYC), summing to 6.4 min.", "r²SCAN+U single point, 2 runs (spin-polarised): 22 s (16 atoms, 4×4×4 k-mesh) and 2.2 min (32 atoms, 28 k-points) on 4 vCPUs (Intel Xeon).", "r²SCAN+U single point (96 atoms, 4 k-points, spin-polarised, cell with vacuum): 6 s on one H100 GPU.", "r²SCAN+U relaxation in a fixed cell, 5 runs (spin-polarised, cell with vacuum): from 43 s (48 atoms, 9 k-points, 4 steps) to 7.0 min (160 atoms, 4 k-points, 6 steps) on 16 vCPUs (AMD EPYC), summing to 15 min.", "r²SCAN+U single point, 12 runs (spin-polarised): from 26 s (32 atoms, 32 k-points) to 20 min (80 atoms, 45 k-points, cell with vacuum) on 16 vCPUs (AMD EPYC), summing to 38 min.", "r²SCAN+U single point, 2 runs (spin-polarised): 51 s (32 atoms, 4 k-points, cell with vacuum) and 59 s (16 atoms, 56 k-points) on 4 vCPUs (AMD EPYC).", "r²SCAN+U single point with band energies, 4 runs (spin-polarised, cell with vacuum): from 69 s (48 atoms, 16 k-points, bands at 10 k-points) to 12 min (160 atoms, 4 k-points, bands at 14 k-points) on 16 vCPUs (AMD EPYC), summing to 24 min.", "r²SCAN+U single point with band energies, 2 runs (16 atoms, bands at 1 k-point, spin-polarised): 22 s (3×3×3 k-mesh) and 24 s (32 k-points) on 4 vCPUs (AMD EPYC).", "HSE06 single point with band energies (16 atoms, 3×3×3 k-mesh, bands at 4 k-points, spin-polarised): 47 s on 16 vCPUs (AMD EPYC).", "HSE06 single point, 4 runs (spin-polarised, cell with vacuum): from 60 s (32 atoms, 4 k-points) to 2.5 min (64 atoms, 2 k-points) on 16 vCPUs (AMD EPYC), summing to 7.7 min.", "Together these used 30 vCPU-hours and 6 s of an H100.", "These runs were for 5 cuts of its faces together."]}}